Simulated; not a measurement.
{"formula": "K5Y2Si4O13F", "space_group": "P2_1/m", "property": "orbital make-up of the electronic states", "method": {"name": "r²SCAN, with Löwdin's projections of the states", "program": "our DFT code", "known_error": "In our tests on 61 crystals, our DFT code and VASP agreed within 0.05 eV on a centre and 1 point on a share nine times in ten, but another choice of orbitals often changes a share by 10 to 60% of itself, and typically moves a centre by 0.1 eV, or by 0.3 for an early metal's d and 0.7 for a metal's p."}, "notes": ["Our DFT code projects the states on free atoms' orbitals, made orthogonal by Löwdin's method, and our own script averages over energy, so counts and shares are approximate.", "A shell's centre is the mean energy of the middle 80% of its filled states, over all its element's atoms, and its marks are the means around their 10% and 90% points. Its count includes its share of the bonds, so a formally empty shell has one too.", "What a shell has below the lowest energy that is counted, as in the 2s bands of N, O and F, is left out, so its count can be short.", "Energies are from the valence-band top, and states are counted down to −12 eV, or −17 for K 3p. A shell may have gaps between its marks, so its centre is a mean and needn't be a level. Weight in a distant band can pull a mark far out, and the centre too.", "The shares of the highest filled and the lowest empty state are means over any states that are degenerate with them. Those within 0.3 eV can differ, since a flatter band nearby can outweigh that state.", "The d shell of Y is wide enough to take in part of the neighbours' states, so its weight in the filled states can be too high.", "The remaining notes are on the crystal's structure and ground state.", "The gap in r²SCAN is typically 20 to 30% too narrow, by our tests."], "caution": "Some of these results are doubtful; see the notes after them.", "values": {"filled_shells": {"K 3p": {"electrons_per_atom": 6.0, "centre_eV": -11.86, "lower_mark_eV": -12.1, "upper_mark_eV": -11.7}, "Y 4d": {"electrons_per_atom": 1.2, "centre_eV": -2.73, "lower_mark_eV": -4.9, "upper_mark_eV": -0.9}, "Si 3p": {"electrons_per_atom": 0.9, "centre_eV": -3.92, "lower_mark_eV": -6.7, "upper_mark_eV": -1.8}, "O 2p": {"electrons_per_atom": 5.2, "centre_eV": -2.21, "lower_mark_eV": -5.1, "upper_mark_eV": -0.5}, "F 2p": {"electrons_per_atom": 5.7, "centre_eV": -3.33, "lower_mark_eV": -3.9, "upper_mark_eV": -2.7}}, "shares_within_0.3_eV_of_the_valence_band_top_percent": {"O 2p": 97, "Y 4d": 1, "the rest": 2}, "shares_within_0.3_eV_of_the_conduction_band_bottom_percent": {"O 2p": 2, "Y 4d": 2, "Si 3p": 1, "the rest": 95}, "shares_of_the_highest_filled_state_percent": {"O 2p": 98, "the rest": 1}, "shares_of_the_lowest_empty_state_percent": {"Y 4d": 1, "O 2p": 1, "the rest": 98}}, "structure": {"cell": {"a": 7.145, "b": 5.779, "c": 17.972, "beta": 92.45}, "sites": [["K", "2e", 0.0246, 0.25, 0.2502], ["K", "2e", 0.2932, 0.25, 0.6838], ["K", "2e", 0.2984, 0.25, 0.4949], ["K", "2e", 0.6284, 0.25, 0.8049], ["K", "2e", 0.7687, 0.25, 0.0107], ["Y", "2e", 0.0944, 0.25, 0.8691], ["Y", "2e", 0.8303, 0.25, 0.6099], ["Si", "2e", 0.2129, 0.25, 0.0766], ["Si", "2e", 0.4615, 0.25, 0.3261], ["Si", "2e", 0.5836, 0.25, 0.168], ["Si", "2e", 0.8362, 0.25, 0.4166], ["O", "2e", 0.1806, 0.25, 0.9865], ["O", "2e", 0.431, 0.25, 0.2343], ["O", "2e", 0.446, 0.25, 0.0917], ["O", "2e", 0.6891, 0.25, 0.3413], ["O", "2e", 0.7195, 0.25, 0.4921], ["O", "4f", 0.0441, 0.5161, 0.5929], ["O", "4f", 0.1268, 0.0179, 0.1126], ["O", "4f", 0.2931, 0.5173, 0.8283], ["O", "4f", 0.3739, 0.0146, 0.3558], ["F", "2e", 0.9592, 0.25, 0.742]], "relaxed_in": "r²SCAN", "starting_structure": "a calculated one from the Materials Project"}, "ground_state": {"method": "r²SCAN", "program": "our DFT code", "energy_above_hull_meV_per_atom": 0, "magnetic_order": "none"}, "notes_on_the_results": {"notes": ["The highest energy at which K 3p holds most of the states is −11.64 eV, and the next band begins 3.70 eV above that.", "The rest of the states lies in shells that aren't named, such as most elements' outer s, or in no orbital, as between the atoms. At the conduction-band bottom it is so large that the named shells are a poor description. Most metals' empty p shells aren't projected on, so their neighbours' counts and shares take in part of that weight."]}, "run_times": {"this_property": ["Our DFT code, r²SCAN single point with density of states (50 atoms, 60 k-points, 320-point k-mesh for the density of states): 2.7 min on 16 vCPUs (AMD EPYC)."]}}